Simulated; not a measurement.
{"formula": "TiCuP2", "space_group": "P4/nmm", "property": "electric field gradients and quadrupole couplings", "method": {"name": "r²SCAN", "program": "dft", "known_error": "In our tests on 74 crystals, 83 quadrupole couplings of various elements lay typically 10% from the measured ones, and within 25% four times in five, though small ones can be far off."}, "notes": ["The gradients are for atoms at rest. Vzz is the tensor's principal value of largest size. A coupling is the size of eQVzz/h, for the isotope's tabulated quadrupole moment Q (Stone, IAEA, INDC(NDS)-0833, 2021). A site's number counts its element's sites in the structure's order."], "caution": "Some of these results are doubtful; see the notes after them.", "values": {"sites": {"Ti": {"Vzz_1e21_V_per_m2": -0.21, "asymmetry": 0.0, "isotope": "49Ti", "quadrupole_coupling_size_MHz": 1.24, "highest_NQR_line_MHz": 0.265}, "Cu": {"Vzz_1e21_V_per_m2": 1.04, "asymmetry": 0.0, "Vzz_axis": "along c", "isotope": "63Cu", "quadrupole_coupling_size_MHz": 5.51, "highest_NQR_line_MHz": 2.75}, "P1": {"Vzz_1e21_V_per_m2": -8.46, "asymmetry": 0.0}, "P2": {"Vzz_1e21_V_per_m2": 2.27, "asymmetry": 0.0}}}, "structure": {"origin_choice": 2, "cell": {"a": 3.475, "c": 8.992}, "sites": [["Ti", "2c", 0.25, 0.25, 0.2915], ["Cu", "2a", 0.75, 0.25, 0], ["P", "2b", 0.75, 0.25, 0.5], ["P", "2c", 0.25, 0.25, 0.8168]], "relaxed_in": "r²SCAN", "starting_structure": "a calculated one from the Alexandria database"}, "ground_state": {"method": "r²SCAN", "program": "dft", "energy_above_hull_meV_per_atom": 75, "magnetic_order": "none"}, "notes_on_the_results": {"notes": ["By Löwdin's projections, Cu's d orbitals hold 9.73 electrons, and dxy + dx²−y² − (dxz + dyz)/2 − dz² is +0.02, with z along the axis of Vzz. These counts move charge from anions to cations, so they compare only between sites with like neighbours, and to about 0.03 electron. A positive imbalance makes Vzz more positive, but uneven p orbitals, which aren't counted, often outweigh it.", "At Ti, P1 and P2, a coarser mesh of k-points may change the gradient by up to a quarter, or by 0.04 × 10²¹ V/m² where it is small."]}, "run_times": {"this_property": ["r²SCAN single point with electric field gradients (8 atoms, 3,468 k-points): 13 s on 16 vCPUs (AMD EPYC).", "r²SCAN single point with electric field gradients (8 atoms, 1,620 k-points): 20 s on 4 vCPUs (Intel Xeon).", "r²SCAN single point (8 atoms, 784 k-points): 16 s on 4 vCPUs (AMD EPYC).", "Together these used 5.9 vCPU-minutes."]}}